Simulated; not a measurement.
{"material": "amorphous Al₂O₃ on monolayer MoSe₂", "family": "amorphous insulators on monolayer channels", "design": {"channel": "MoSe2", "host": "Al", "guest": null, "share": 0.5, "nitrogen": 0}, "what": "one periodic stack of amorphous Al₂O₃ and monolayer MoSe₂, with two interfaces", "formula": "Al58Mo12H8O91Se24", "method": "A stack is periodic, with one perfect trigonal prismatic sheet of 12 formula units between the two faces of a film of the insulator. The film was melted and quenched alone by the learned potential PET-MAD, with every mass set to 25 u, and four hydrogens on each face, which extra anions balance (two H₂O in an oxide). Restraints kept it within 21 Å, the anions apart, and each hydrogen on an anion near its face. That potential, with D3's dispersion, laid the sheet on the film and set the stack's height. Then r²SCAN+rVV10 relaxed its atoms for up to about eight steps at Γ, and r²SCAN at one other k-point lined up the sheet and the film's middle by the potentials at their atoms. The insulator's edges are medians over 6 cells of the glass alone, which PET-MAD quenched and r²SCAN relaxed. They are from PBE0 with 1/ε∞ of exact exchange, in one snapshot of PET-MAD's zero-point and 300 K vibrations. The sheet is cut from the 2H crystal, as r²SCAN+rVV10 relaxes that. Its edges are the free sheet's in HSE06, each moved as spin–orbit coupling moves r²SCAN's. The code is our DFT code, but for the crystal, the spin–orbit shifts and the glass's ε∞, which are VASP's.", "check_against_measurements": {"summary": "This method failed its check, against 20 barriers for holes by photoemission on MoS₂ and WS₂ of one or more layers. A change of insulator was 1.31 eV off (root mean square), where 0.5 was allowed and predicting no change gives 1.28. The values were 1.0 eV off, and the worst, one each of TiO₂ and ZnO, 2.5 eV. Three changes of channel on silica were 0.95 eV off, against 0.57. Six conduction edges by internal photoemission were from 0.4 eV too low to 1.4 eV too high. These figures are from before hydrogen was tethered to the anions in the melt. The channel's gap, which the barrier for electrons subtracts, is unchecked, as are the density, the permittivity and the bonds.", "properties": {}}, "caveats": ["The barriers rest on the dipoles of the film's faces, which the potential and the assumed amount of hydrogen set, and the standard errors leave that out. The potential feels no long-range field, and nothing keeps a film unpolarised. So a stack's barriers are for the film's middle, between faces whose own can differ by 2 eV. An insulator that is grown on a sheet may meet it quite differently, and its screening of the sheet's gap isn't included.", "A stack has a gap if r²SCAN gives it over 0.3 eV at its one k-point. The others are averaged in, and the mean is unsound if they are the majority.", "By our own rule, a cell is partly crystallised if its cations' strongest Bragg peak is over half a perfect crystal's. Glassy ones have 0.15 to 0.4 of it, and some lie between.", "The hybrid's gaps of these glasses can miss those of real films by about 2 eV either way. Silica's is 9.9 eV against a measured 8.9 (Afanas'ev and Stesmans, 2000).", "The quick quench leaves defects in some films, such as molecules of water, or silicon with under four anions."], "this_stack": {"electron_barrier_ev": 2.241, "hole_barrier_ev": 3.21, "r2scan_gap_at_one_k_point_ev": 2.001}, "mean_of_all_stacks": {"electron_barrier_ev": 1.674, "hole_barrier_ev": 3.777, "percent_with_a_gap": 100.0}, "partly_crystallised": false, "strongest_bragg_peak_of_the_cations": 0.178, "closest_pair_across_without_hydrogen": {"atoms": "Se–O", "angstrom": 2.91}, "hydrogens_on_no_anion": 0, "quench_ps": 14.1, "structure_from_learned_potential": {"lattice_angstrom": [[11.46, 0.0, 0.0], [-5.73, 9.924, 0.0], [0.0, 0.0, 25.539]], "sites_fractional": [["Mo", 0.1548, 0.6636, 0.0632], ["Se", 0.8225, 0.3313, 0.9979], ["Se", 0.8216, 0.3291, 0.1274], ["Mo", 0.3213, 0.9967, 0.0625], ["Se", 0.9886, 0.6652, 0.9995], ["Se", 0.9888, 0.664, 0.1284], ["Mo", 0.1556, 0.1636, 0.0623], ["Se", 0.8221, 0.8284, 0.9994], ["Se", 0.8207, 0.8313, 0.1281], ["Mo", 0.3221, 0.4969, 0.0624], ["Se", 0.9881, 0.1629, 0.9976], ["Se", 0.989, 0.1633, 0.1266], ["Mo", 0.4867, 0.8287, 0.0615], ["Se", 0.1553, 0.4973, 0.9979], ["Se", 0.1551, 0.4966, 0.1276], ["Mo", 0.489, 0.3304, 0.0626], ["Se", 0.1541, 0.9959, 0.998], ["Se", 0.1563, 0.9983, 0.1278], ["Mo", 0.6544, 0.6626, 0.0634], ["Se", 0.3223, 0.33, 0.9976], ["Se", 0.3219, 0.3304, 0.1271], ["Mo", 0.8208, 0.9966, 0.0624], ["Se", 0.4893, 0.6625, 0.9974], ["Se", 0.4872, 0.6637, 0.1273], ["Mo", 0.6541, 0.163, 0.0621], ["Se", 0.3197, 0.8296, 0.9974], ["Se", 0.3219, 0.8304, 0.1273], ["Mo", 0.8221, 0.4978, 0.0635], ["Se", 0.4875, 0.1632, 0.9975], ["Se", 0.4885, 0.1633, 0.1272], ["Mo", 0.989, 0.8308, 0.0639], ["Se", 0.6561, 0.4975, 0.9984], ["Se", 0.6548, 0.4965, 0.1282], ["Mo", 0.9892, 0.3302, 0.0625], ["Se", 0.6544, 0.9967, 0.9973], ["Se", 0.6515, 0.9947, 0.1255], ["O", 0.6104, 0.5926, 0.4564], ["Al", 0.3633, 0.1152, 0.6167], ["O", 0.8434, 0.045, 0.4216], ["Al", 0.84, 0.0894, 0.2864], ["O", 0.7938, 0.0786, 0.2215], ["O", 0.0005, 0.4699, 0.8013], ["O", 0.1929, 0.3319, 0.5689], ["O", 0.5408, 0.3171, 0.5004], ["O", 0.5347, 0.7625, 0.4131], ["O", 0.9379, 0.2384, 0.7316], ["Al", 0.7905, 0.1256, 0.6866], ["Al", 0.8685, 0.4521, 0.4058], ["O", 0.9991, 0.5928, 0.2533], ["Al", 0.1009, 0.3552, 0.7091], ["Al", 0.2624, 0.8163, 0.7877], ["O", 0.728, 0.704, 0.7334], ["Al", 0.8159, 0.5976, 0.6837], ["Al", 0.9585, 0.603, 0.8007], ["Al", 0.5834, 0.4698, 0.5974], ["O", 0.3907, 0.2437, 0.4105], ["O", 0.315, 0.2212, 0.7448], ["Al", 0.2785, 0.7924, 0.5881], ["O", 0.7025, 0.0296, 0.6271], ["O", 0.9843, 0.3112, 0.4813], ["Al", 0.668, 0.7061, 0.5143], ["O", 0.449, 0.5206, 0.5887], ["Al", 0.9361, 0.9771, 0.4478], ["O", 0.2161, 0.6961, 0.7347], ["Al", 0.1131, 0.8874, 0.377], ["O", 0.685, 0.5699, 0.5414], ["Al", 0.3517, 0.1243, 0.7929], ["O", 0.0804, 0.4772, 0.6744], ["O", 0.5236, 0.2255, 0.7994], ["Al", 0.3751, 0.3987, 0.7487], ["O", 0.9272, 0.5038, 0.3433], ["O", 0.645, 0.7547, 0.8296], ["Al", 0.6733, 0.3759, 0.7826], ["Al", 0.2122, 0.9388, 0.5189], ["O", 0.2806, 0.6239, 0.596], ["O", 0.6538, 0.1318, 0.7176], ["Al", 0.1634, 0.2107, 0.5177], ["O", 0.2117, 0.0587, 0.8319], ["Al", 0.0681, 0.9357, 0.8032], ["O", 0.6974, 0.4013, 0.7137], ["O", 0.5225, 0.4772, 0.7853], ["O", 0.2214, 0.2992, 0.458], ["O", 0.2344, 0.4387, 0.7577], ["Al", 0.5291, 0.7924, 0.7997], ["Al", 0.5645, 0.0287, 0.5955], ["Al", 0.6395, 0.1341, 0.3708], ["O", 0.51, 0.1195, 0.64], ["O", 0.6358, 0.9697, 0.803], ["O", 0.5168, 0.491, 0.3627], ["Al", 0.9207, 0.9055, 0.5422], ["Al", 0.0831, 0.3056, 0.3243], ["O", 0.9301, 0.2846, 0.2897], ["O", 0.0659, 0.9915, 0.7367], ["O", 0.7687, 0.8443, 0.5741], ["O", 0.2531, 0.1237, 0.5172], ["O", 0.369, 0.0219, 0.472], ["O", 0.8036, 0.9723, 0.8987], ["Al", 0.3033, 0.6168, 0.7586], ["O", 0.3246, 0.7712, 0.4403], ["Al", 0.6732, 0.4836, 0.4794], ["O", 0.2043, 0.043, 0.65], ["Al", 0.4591, 0.6907, 0.5875], ["Al", 0.1595, 0.4101, 0.4443], ["O", 0.1202, 0.842, 0.4438], ["O", 0.2315, 0.2902, 0.3448], ["O", 0.8154, 0.2738, 0.6476], ["O", 0.7889, 0.413, 0.5038], ["Al", 0.4096, 0.1556, 0.3564], ["O", 0.7941, 0.8887, 0.273], ["O", 0.3152, 0.9737, 0.5765], ["O", 0.144, 0.7565, 0.3473], ["O", 0.7725, 0.547, 0.8111], ["O", 0.7645, 0.6005, 0.3101], ["O", 0.834, 0.8252, 0.4822], ["O", 0.906, 0.1552, 0.8296], ["Al", 0.3488, 0.3764, 0.3971], ["O", 0.0039, 0.1233, 0.3109], ["Al", 0.1858, 0.4824, 0.5584], ["O", 0.5699, 0.7456, 0.6443], ["O", 0.2245, 0.5421, 0.4931], ["Al", 0.8971, 0.2168, 0.4258], ["Al", 0.9424, 0.4287, 0.6293], ["O", 0.9705, 0.5937, 0.8791], ["Al", 0.4349, 0.9473, 0.4318], ["O", 0.405, 0.2854, 0.6118], ["Al", 0.6727, 0.6302, 0.7971], ["O", 0.9227, 0.5644, 0.6418], ["Al", 0.6585, 0.2673, 0.667], ["Al", 0.6786, 0.9245, 0.3925], ["Al", 0.8853, 0.8737, 0.7232], ["O", 0.8934, 0.8941, 0.8012], ["O", 0.7324, 0.798, 0.3697], ["O", 0.4538, 0.0339, 0.3695], ["O", 0.9503, 0.6314, 0.7327], ["O", 0.6087, 0.0145, 0.4264], ["Al", 0.6495, 0.4551, 0.349], ["O", 0.6601, 0.3615, 0.6034], ["Al", 0.5685, 0.6297, 0.6906], ["O", 0.0984, 0.7898, 0.807], ["O", 0.5805, 0.2765, 0.3371], ["Al", 0.9047, 0.294, 0.7937], ["O", 0.5107, 0.7103, 0.5173], ["O", 0.1845, 0.762, 0.5277], ["Al", 0.9635, 0.6574, 0.3092], ["O", 0.4559, 0.8548, 0.5877], ["O", 0.8218, 0.971, 0.6914], ["Al", 0.322, 0.3764, 0.6254], ["O", 0.3271, 0.5197, 0.412], ["O", 0.4119, 0.4689, 0.6858], ["O", 0.7098, 0.0435, 0.3359], ["Al", 0.7231, 0.891, 0.6331], ["Al", 0.5916, 0.1038, 0.7822], ["O", 0.7434, 0.2673, 0.8042], ["Al", 0.082, 0.8692, 0.6317], ["O", 0.1666, 0.2676, 0.6723], ["O", 0.0173, 0.4496, 0.5673], ["O", 0.0453, 0.3282, 0.3896], ["Al", 0.1554, 0.7136, 0.4621], ["Al", 0.3959, 0.6664, 0.4593], ["Al", 0.1787, 0.1306, 0.7006], ["Al", 0.991, 0.4584, 0.2867], ["O", 0.7861, 0.2708, 0.4033], ["Al", 0.0772, 0.6375, 0.6883], ["O", 0.0534, 0.8876, 0.5636], ["Al", 0.8102, 0.7761, 0.3154], ["Al", 0.7859, 0.9535, 0.8315], ["O", 0.0558, 0.0059, 0.4004], ["O", 0.665, 0.5721, 0.652], ["O", 0.0004, 0.0658, 0.5093], ["O", 0.1587, 0.4768, 0.2981], ["Al", 0.1286, 0.1117, 0.3457], ["O", 0.7335, 0.4825, 0.4119], ["Al", 0.653, 0.288, 0.5424], ["O", 0.9279, 0.8001, 0.6673], ["O", 0.3874, 0.9863, 0.7793], ["O", 0.9768, 0.8169, 0.3274], ["O", 0.1653, 0.7744, 0.6418], ["O", 0.3547, 0.736, 0.8143], ["O", 0.6236, 0.1293, 0.5407], ["Al", 0.393, 0.185, 0.4749], ["O", 0.0102, 0.5478, 0.4499], ["Al", 0.9485, 0.4342, 0.5056], ["Al", 0.5901, 0.6499, 0.3965], ["O", 0.4773, 0.6859, 0.7429], ["O", 0.2383, 0.0458, 0.3373], ["H", 0.233, 0.5504, 0.3159], ["H", 0.7948, 0.8872, 0.2352], ["H", 0.2219, 0.7909, 0.3249], ["H", 0.8122, 0.1631, 0.2068], ["H", 0.9925, 0.5221, 0.8804], ["H", 0.7612, 0.8912, 0.9189], ["H", 0.921, 0.1648, 0.867], ["H", 0.8859, 0.5606, 0.8974]]}, "structure_after_r2scan": {"lattice_angstrom": [[11.46, 0.0, 0.0], [-5.73, 9.924, 0.0], [0.0, 0.0, 25.539]], "sites_fractional": [["Mo", 0.0856, 0.6253, 0.0671], ["Se", 0.7528, 0.2922, 0.0021], ["Se", 0.7522, 0.2911, 0.1321], ["Mo", 0.2521, 0.958, 0.0665], ["Se", 0.9177, 0.625, 0.0027], ["Se", 0.9191, 0.6258, 0.1323], ["Mo", 0.0871, 0.1255, 0.0659], ["Se", 0.7514, 0.7906, 0.0031], ["Se", 0.7526, 0.7933, 0.1322], ["Mo", 0.2524, 0.4585, 0.0668], ["Se", 0.9201, 0.1272, 0.0016], ["Se", 0.9226, 0.1257, 0.131], ["Mo", 0.4188, 0.7918, 0.0663], ["Se", 0.0857, 0.4586, 0.0019], ["Se", 0.0861, 0.4591, 0.1323], ["Mo", 0.4195, 0.2919, 0.0668], ["Se", 0.0853, 0.9576, 0.0011], ["Se", 0.0867, 0.9594, 0.1318], ["Mo", 0.5849, 0.6242, 0.0676], ["Se", 0.2537, 0.2928, 0.0013], ["Se", 0.2523, 0.2914, 0.1317], ["Mo", 0.7529, 0.9601, 0.0667], ["Se", 0.4195, 0.6246, 0.0018], ["Se", 0.4181, 0.6254, 0.132], ["Mo", 0.5853, 0.1243, 0.0667], ["Se", 0.2518, 0.7914, 0.0014], ["Se", 0.2526, 0.792, 0.1319], ["Mo", 0.7517, 0.4585, 0.0675], ["Se", 0.4191, 0.125, 0.0016], ["Se", 0.4188, 0.1244, 0.1317], ["Mo", 0.9196, 0.7926, 0.0672], ["Se", 0.586, 0.4588, 0.0021], ["Se", 0.585, 0.4577, 0.1326], ["Mo", 0.9201, 0.2923, 0.0672], ["Se", 0.5861, 0.9587, 0.0012], ["Se", 0.5846, 0.9573, 0.1314], ["O", 0.6281, 0.6022, 0.4549], ["Al", 0.3806, 0.1251, 0.6156], ["O", 0.8603, 0.0545, 0.4226], ["Al", 0.8499, 0.0929, 0.2854], ["O", 0.7654, 0.0719, 0.2266], ["O", 0.016, 0.4781, 0.8007], ["O", 0.21, 0.343, 0.5676], ["O", 0.5561, 0.3259, 0.4993], ["O", 0.5496, 0.7687, 0.4116], ["O", 0.9549, 0.2473, 0.7309], ["Al", 0.8068, 0.1348, 0.6858], ["Al", 0.8797, 0.4586, 0.4036], ["O", 0.0097, 0.5982, 0.2513], ["Al", 0.1174, 0.3647, 0.7079], ["Al", 0.2802, 0.8264, 0.7867], ["O", 0.7469, 0.7128, 0.7324], ["Al", 0.8324, 0.6071, 0.6836], ["Al", 0.9767, 0.613, 0.8003], ["Al", 0.6019, 0.4803, 0.5962], ["O", 0.4082, 0.2565, 0.4088], ["O", 0.3332, 0.2314, 0.743], ["Al", 0.2958, 0.8025, 0.5873], ["O", 0.7191, 0.0389, 0.6262], ["O", 0.001, 0.3231, 0.4795], ["Al", 0.6835, 0.7141, 0.513], ["O", 0.4672, 0.531, 0.5875], ["Al", 0.9541, 0.9864, 0.4473], ["O", 0.2332, 0.7057, 0.7337], ["Al", 0.1328, 0.899, 0.3762], ["O", 0.7017, 0.5784, 0.5398], ["Al", 0.3704, 0.135, 0.7915], ["O", 0.0968, 0.4863, 0.6729], ["O", 0.5416, 0.2366, 0.7983], ["Al", 0.3924, 0.4086, 0.7475], ["O", 0.9432, 0.5098, 0.3416], ["O", 0.6626, 0.764, 0.8282], ["Al", 0.6933, 0.3849, 0.7821], ["Al", 0.2293, 0.9495, 0.5179], ["O", 0.2971, 0.6337, 0.5946], ["O", 0.6702, 0.1408, 0.7166], ["Al", 0.1795, 0.2206, 0.5167], ["O", 0.2303, 0.0703, 0.8304], ["Al", 0.0864, 0.9466, 0.802], ["O", 0.7157, 0.4108, 0.7129], ["O", 0.5393, 0.4884, 0.7838], ["O", 0.2344, 0.3069, 0.4567], ["O", 0.2514, 0.4484, 0.7564], ["Al", 0.5465, 0.8017, 0.7987], ["Al", 0.5818, 0.0382, 0.5942], ["Al", 0.6581, 0.1317, 0.3733], ["O", 0.528, 0.1298, 0.6385], ["O", 0.6537, 0.9789, 0.8022], ["O", 0.5309, 0.5057, 0.3603], ["Al", 0.936, 0.914, 0.5418], ["Al", 0.0956, 0.3118, 0.3218], ["O", 0.9377, 0.2867, 0.2888], ["O", 0.0837, 0.002, 0.7356], ["O", 0.7833, 0.8523, 0.5734], ["O", 0.2695, 0.1339, 0.5161], ["O", 0.386, 0.0328, 0.4716], ["O", 0.8191, 0.9759, 0.8983], ["Al", 0.3209, 0.6268, 0.7575], ["O", 0.3367, 0.7794, 0.4366], ["Al", 0.688, 0.4915, 0.4773], ["O", 0.2214, 0.0522, 0.6489], ["Al", 0.4759, 0.7002, 0.5863], ["Al", 0.1751, 0.4194, 0.4427], ["O", 0.1385, 0.8557, 0.444], ["O", 0.2458, 0.2994, 0.3425], ["O", 0.833, 0.2834, 0.6467], ["O", 0.8036, 0.4214, 0.5013], ["Al", 0.429, 0.1721, 0.3529], ["O", 0.8158, 0.9007, 0.2714], ["O", 0.3322, 0.9836, 0.5756], ["O", 0.1567, 0.7652, 0.3468], ["O", 0.791, 0.5563, 0.8102], ["O", 0.7834, 0.614, 0.309], ["O", 0.8506, 0.8343, 0.4815], ["O", 0.9227, 0.1634, 0.8295], ["Al", 0.3647, 0.3873, 0.3943], ["O", 0.0177, 0.1302, 0.3089], ["Al", 0.2013, 0.4928, 0.557], ["O", 0.5855, 0.7548, 0.6436], ["O", 0.2387, 0.5524, 0.4916], ["Al", 0.9153, 0.2263, 0.4246], ["Al", 0.9583, 0.4387, 0.6279], ["O", 0.0062, 0.6095, 0.8779], ["Al", 0.4496, 0.9573, 0.4315], ["O", 0.4222, 0.2952, 0.6107], ["Al", 0.6905, 0.639, 0.7963], ["O", 0.9396, 0.5744, 0.6411], ["Al", 0.6762, 0.2774, 0.6659], ["Al", 0.6964, 0.9291, 0.3939], ["Al", 0.9031, 0.8835, 0.7223], ["O", 0.9114, 0.9041, 0.8001], ["O", 0.7532, 0.8084, 0.3699], ["O", 0.4791, 0.0568, 0.3712], ["O", 0.9677, 0.641, 0.732], ["O", 0.6219, 0.015, 0.4279], ["Al", 0.6611, 0.4673, 0.3447], ["O", 0.6784, 0.3715, 0.602], ["Al", 0.5853, 0.6388, 0.6899], ["O", 0.1164, 0.8012, 0.8056], ["O", 0.5841, 0.2969, 0.3273], ["Al", 0.922, 0.3023, 0.7934], ["O", 0.5256, 0.7183, 0.5155], ["O", 0.2025, 0.7722, 0.5268], ["Al", 0.9824, 0.6664, 0.3081], ["O", 0.473, 0.8644, 0.5863], ["O", 0.8378, 0.9802, 0.6908], ["Al", 0.3398, 0.387, 0.624], ["O", 0.3407, 0.5278, 0.411], ["O", 0.4283, 0.4784, 0.6845], ["O", 0.7259, 0.0447, 0.3377], ["Al", 0.7388, 0.9, 0.6325], ["Al", 0.6088, 0.1127, 0.7814], ["O", 0.7605, 0.2743, 0.8034], ["Al", 0.099, 0.8785, 0.6306], ["O", 0.183, 0.2768, 0.6711], ["O", 0.0326, 0.4599, 0.5657], ["O", 0.0608, 0.3374, 0.3875], ["Al", 0.1687, 0.7231, 0.4616], ["Al", 0.4101, 0.6745, 0.4574], ["Al", 0.1962, 0.1406, 0.6993], ["Al", 0.9983, 0.4605, 0.2831], ["O", 0.7998, 0.2763, 0.4022], ["Al", 0.0937, 0.6469, 0.6875], ["O", 0.0699, 0.8967, 0.5626], ["Al", 0.8315, 0.7888, 0.3149], ["Al", 0.8024, 0.9609, 0.8308], ["O", 0.0711, 0.0155, 0.3988], ["O", 0.6821, 0.5816, 0.6512], ["O", 0.0169, 0.0746, 0.509], ["O", 0.1657, 0.4764, 0.2911], ["Al", 0.1447, 0.1207, 0.3438], ["O", 0.7433, 0.4865, 0.4087], ["Al", 0.6687, 0.297, 0.541], ["O", 0.9458, 0.8109, 0.6663], ["O", 0.4055, 0.9965, 0.7781], ["O", 0.9976, 0.8275, 0.3263], ["O", 0.1826, 0.784, 0.6409], ["O", 0.3722, 0.7457, 0.8131], ["O", 0.6415, 0.139, 0.5395], ["Al", 0.408, 0.1957, 0.4729], ["O", 0.0229, 0.5587, 0.4479], ["Al", 0.9643, 0.4454, 0.504], ["Al", 0.6084, 0.6598, 0.3951], ["O", 0.4946, 0.6952, 0.7419], ["O", 0.2563, 0.0567, 0.3371], ["H", 0.2543, 0.5535, 0.2935], ["H", 0.784, 0.881, 0.2357], ["H", 0.2238, 0.7408, 0.3545], ["H", 0.7616, 0.1498, 0.2151], ["H", 0.0109, 0.5273, 0.88], ["H", 0.7713, 0.8925, 0.9171], ["H", 0.9374, 0.1728, 0.8669], ["H", 0.9551, 0.6134, 0.9075]]}, "definitions": "The barrier for holes is the channel's valence edge less the insulator's, and that for electrons is the insulator's conduction edge less the channel's. By our own rule, the glass's valence edge passes over one filled level for every 20 anions, which in oxides usually puts it 0.2 to 0.7 eV under the highest, and with nitrogen can put it further. Its conduction edge passes over up to as many empty levels that are spread over fewer than ten atoms.", "run_times": ["r²SCAN and HSE06 on the channel in our DFT code, 2 runs (3 to 12 atoms): 10 to 58 s each on 16 vCPUs (AMD EPYC).", "melt, quench and vibrations of the glass with PET-MAD, 6 runs (125 atoms): 1,840 to 2,189 s each on 4 vCPUs (Intel Xeon).", "r²SCAN relaxation of the glass in our DFT code, 6 runs (125 atoms): 111 to 282 s each on 16 vCPUs (AMD EPYC, Intel Xeon).", "levels of the glass in our DFT code, once with HSE06 and twice with dielectric-dependent PBE0, 6 runs (125 atoms): 141 to 354 s each on 16 vCPUs (AMD EPYC, Intel Xeon).", "melt and quench of the film with PET-MAD, 16 runs (157 atoms): 1,715 to 5,771 s each on 4 vCPUs (AMD EPYC).", "relaxation of the sheet on the film with PET-MAD and D3, 16 runs (193 atoms): 701 to 1,358 s each on 4 vCPUs (AMD EPYC).", "r²SCAN+rVV10 relaxation of the stack in our DFT code, 16 runs (193 atoms): 76 to 397 s each on 16 vCPUs (AMD EPYC, Intel Xeon)."]}